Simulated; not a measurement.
{"formula": "K2InTe2", "space_group": "Cmc2_1", "property": "electric field gradients and quadrupole couplings", "method": {"name": "r²SCAN+rVV10", "program": "dft", "known_error": "In our tests on 74 crystals, 83 quadrupole couplings of various elements lay typically 10% from the measured ones, and within 25% four times in five, though small ones can be far off."}, "notes": ["The gradients are for atoms at rest. Vzz is the tensor's principal value of largest size. A coupling is the size of eQVzz/h, for the isotope's tabulated quadrupole moment Q (Stone, IAEA, INDC(NDS)-0833, 2021). A site's number counts its element's sites in the structure's order.", "Spin–orbit coupling is left out, which can move the gradients at and beside In and Te. In our tests it moved some heavy elements' by next to nothing, and Bi's in Bi₂Se₃ by over half."], "values": {"sites": {"K1": {"Vzz_1e21_V_per_m2": 1.36, "asymmetry": 0.06, "isotope": "39K", "quadrupole_coupling_size_MHz": 1.99, "highest_NQR_line_MHz": 0.995}, "K2": {"Vzz_1e21_V_per_m2": 0.56, "asymmetry": 0.49, "isotope": "39K", "quadrupole_coupling_size_MHz": 0.821, "highest_NQR_line_MHz": 0.426}, "In": {"Vzz_1e21_V_per_m2": 6.02, "asymmetry": 0.12, "Vzz_axis": "at 89° to its shortest bond (to Te)", "isotope": "115In", "quadrupole_coupling_size_MHz": 112, "highest_NQR_line_MHz": 18.7}, "Te1": {"Vzz_1e21_V_per_m2": 48.1, "asymmetry": 0.22}, "Te2": {"Vzz_1e21_V_per_m2": 25.7, "asymmetry": 0.77}}}, "structure": {"cell": {"a": 5.506, "b": 18.057, "c": 7.459}, "sites": [["K", "4a", 0, 0.014, 0], ["K", "4a", 0, 0.1999, 0.2428], ["In", "4a", 0, 0.3999, 0.1654], ["Te", "4a", 0, 0.1607, 0.7196], ["Te", "4a", 0, 0.4385, 0.7721]], "relaxed_in": "r²SCAN+rVV10", "starting_structure": "a calculated one from the Alexandria database"}, "ground_state": {"method": "r²SCAN+rVV10", "program": "dft", "energy_above_hull_meV_per_atom": 64, "magnetic_order": "none"}, "notes_on_the_results": {"notes": ["Among the atoms of In, Vzz lies along 2 different directions.", "By Löwdin's projections, In's p orbital along the axis of Vzz holds 0.51 electrons, and the two across it 0.61 each on average. These counts move charge from anions to cations, so they compare only between sites with like neighbours, and to about 0.03 electron. In our tests an imbalance of under 0.2 electron followed the gradient poorly.", "At K1, K2, Te1 and Te2, a coarser mesh of k-points may change the gradient by up to a quarter, or by 0.04 × 10²¹ V/m² where it is small."]}, "run_times": {"this_property": ["r²SCAN+rVV10 single point with electric field gradients, 2 runs (10 atoms): 19 s (540 k-points) and 59 s (1,050 k-points) on 16 vCPUs.", "r²SCAN+rVV10 single point (10 atoms, 240 k-points): 33 s on 16 vCPUs (Intel Xeon).", "Together these used 30 vCPU-minutes."]}}